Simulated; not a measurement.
{"series": "Guests put into the same voids of amorphous Ta₅₀Si₂₀N₃₀, in which only the guest changes", "guest": "Be", "host": "amorphous Ta₅₀Si₂₀N₃₀", "what": "One extra Be atom, put in turn into each cell's roomiest void and the roomiest that lies 4.5 Å or more from that, and the lowest way that was found out of the place in which it comes to rest. That can be the site of a host atom, which it has pushed away. These are single hops, often uphill or with neighbours moving too, and not a path across the film.", "method": "Plane-wave PAW DFT in our DFT code, in neutral cells at the host's own lattice, with a Gaussian smearing of 0.1 eV and no vibrational terms. r²SCAN relaxed the atoms to about 0.025 eV/Å, and ran climbing-image elastic bands to 0.06, at the one k-point (¼, ¼, ¼) and without the program's default test that a top has only one unstable direction. Its energies are single points with a search for lower electronic states, on a shifted 2×2×2 mesh, with a smooth cutoff centred on 510 eV, and are extrapolated to no smearing. PBEsol and RPBE have the same structures, scaled to the host's volume in that functional, with no relaxation or search of their own, so a very low barrier can come out negative. They start from r²SCAN's state, or for a foreign guest from V to Ni afresh, with a moment on it.", "search": "The learned potential PET-MAD-S 1.6 let the guest fall, up to six times, to any lower state that it found within 2 Å or behind a barrier under 0.3 eV. It then pulled it in up to 16 directions until it rested in a well 2 Å or more away, and relaxed up to six of those paths. r²SCAN ran up to four of the lowest. From r²SCAN's start, another learned potential then made bands to up to 32 points around the guest, and r²SCAN ran up to three of the lowest. Where r²SCAN met a lower start, both searches proposed again from there, for up to six rounds in all. r²SCAN's lowest band from the last start that moves the guest 1.8 Å or more is given, with any that ends in a well preferred.", "definitions": "The solution energy is the cell's with the guest, less the host's and that of an atom of the guest's element. Where the host relaxed to a lower state once the guest was taken out, that state is the reference (host_settled_by_eV). The barrier is the path's top over its start, and the top over the element is the sum of those two. Any settling of the glass along the path counts in its top and end. An element's reference is its crystal, relaxed in each functional: hexagonal close-packed Be. A rate is (kT/h) exp(−barrier/kT), with that prefactor assumed, for a guest that is already at the start. It ignores the hop back, and so is no rate of diffusion. Neighbours lie within 0.45 Å of the sum of the two covalent radii. Charges and volumes are Bader's, and are null where the program warned of unstable basins at or beside the guest, and for Be, whose charges proved erratic. Moments are Hirshfeld's, and in a host that is otherwise no magnet a small one on the cell alone may be an artefact. atoms_near lists those within 3.6 Å of the guest, by their x, y and z from it in Å. band is at the one k-point, and gives each image's distance of the guest from its start in Å, and its energy in eV. Of the other bands, an unfinished one was usually stopped as too high, so its top is no saddle, and one to no well ends under 0.05 eV below its top. band's_warnings are the program's own codes. estimated_change_at_a_relaxed_volume_eV comes from the pressures and the bulk modulus, and isn't included in any value.", "lab_check": "This missed its check. It rests on three loose measurements of Cu's activation energy, with a mark of 25% on average. The last probably includes the energy of solution, and our mean top over the element is 58% under it. We found no value that we could use for amorphous Ta–N, Ta–Si–N, Ti–Si–N, W–N or a carbide. In 32 scored cases in metallic glasses the same barrier was on average 53% off, and too low in all. So these single hops' barriers and rates shouldn't be taken for those of long-range diffusion. No solution energy was checked.", "known_errors": "Sites differ, so in nitrides and carbides a case's mean solution energy has a standard error of about 0.24 eV (34% of its typical size), and its mean barrier one of 0.23 eV (18%). In other hosts those are 0.16 eV (26%) and 0.18 eV (16%). A missed path leaves a barrier too high, and a missed site leaves a solution energy too high and usually its barrier too low. A settling of the glass that no run exposed counts as binding, and leaves a solution energy too low. The later rounds of the search lowered the first round's top by over 0.1 eV in 161 of 791 voids. In 5% of hops the motion across the top is chiefly the host's, so the barrier of the guest's own step may differ. In 15 cases, a search twice as hard from another seed moved 90 solution energies by a mean of 0.24 eV (31% of their mean size): 22 down and 14 up by over 0.1 eV, and at worst by 2.0. It moved 88 barriers by a mean of 0.29 eV (22% of their mean size): 22 down and 24 up by over 0.1 eV, and at worst by 2.5. It moved those 15 cases' mean barriers by a mean of 0.16 eV (12% of their mean size). Going from the one k-point to the mesh moved 1309 barriers of voids and vacancies by a mean of 0.05 eV (5% of their mean size), and a 3×3×3 mesh then moved 16 voids' barriers by a mean of 0.02 eV (1% of their mean size). VASP's r²SCAN, on the same structures, differed from 23 barriers by a mean of 0.005 eV (0.5% of their mean size). The test of a top's order left 13 voids' barriers unchanged, 12 of them in metallic glasses. Three more, in trial cells of nitrides, gave no comparison, as the repeat found a lower start. No larger cell was tried.", "the_host": {"cells": "3 periodic cells with no surface, chosen from four or five for a low energy and no strong Bragg peak, though so small a cell can be partly ordered or demixed. Learned potentials quenched them from the melt (NEP89, under 1 GPa, at about 9, 30 and 100 K/ps), with springs to keep hot anions from pairing. The learned PET-MAD-S 1.6 annealed each briefly and kept whichever of 750 or more local disturbances, swaps of unlike atoms among them, lowered it, and r²SCAN relaxed it to about zero stress. Such a glass can still settle further, and a deposited film can be more porous, less pure or crystalline.", "atoms_in_a_cell": {"N": 33, "Si": 22, "Ta": 55}, "in_r²SCAN_without_spin": {"density_g_cm3": 12.28, "one_cell's_rough_bulk_modulus_GPa": 220, "states_at_the_Fermi_level_per_eV_and_atom": 0.37, "mean_Bader_charges_e": {"N": -1.72, "Si": -0.85, "Ta": 1.37}}}, "over_the_voids": {"solution_energy_eV": {"count": 6, "r²SCAN's_range": [-0.33, 0.89], "r²SCAN's_standard_error": 0.2, "methods'_agreement_beyond_0.05_eV": {"on_each_member's_sign": {"agree": 4, "disagree": 0, "too_close_to_tell": 2}, "on_each_pair's_order": {"agree": 14, "disagree": 1}}}, "barrier_eV": {"count": 6, "r²SCAN's_range": [0.5, 1.3], "r²SCAN's_standard_error": 0.12, "methods'_agreement_beyond_0.05_eV": {"on_each_member's_sign": {"agree": 6, "disagree": 0}, "on_each_pair's_order": {"agree": 12, "disagree": 3}}}, "top_over_the_element_eV": {"count": 6, "r²SCAN's_range": [0.48, 1.51], "r²SCAN's_standard_error": 0.16, "methods'_agreement_beyond_0.05_eV": {"on_each_member's_sign": {"agree": 6, "disagree": 0}, "on_each_pair's_order": {"agree": 11, "disagree": 2, "too_close_to_tell": 2}}}}, "voids": [{"cell": 1, "solution_energy_eV": {"r²SCAN": -0.33, "PBEsol": -0.38, "RPBE": -0.28}, "barrier_eV": {"r²SCAN": 0.82, "PBEsol": 0.83, "RPBE": 0.76}, "top_over_the_element_eV": {"r²SCAN": 0.48, "PBEsol": 0.45, "RPBE": 0.48}, "end_over_start_eV": {"r²SCAN": 0.39, "PBEsol": 0.45, "RPBE": 0.38}, "log10_of_the_hop's_rate_per_s": {"100 °C": {"r²SCAN": 1.9, "PBEsol": 1.7, "RPBE": 2.7, "spread": 1.0}, "400 °C": {"r²SCAN": 7.0, "PBEsol": 7.0, "RPBE": 7.5, "spread": 0.5}}, "in_r²SCAN": {"start's_distance_from_the_void_Å": 0.7, "at_the_start": {"neighbours": {"Si": {"count": 3, "shortest_Å": 2.23, "mean_Å": 2.26}, "Ta": {"count": 4, "shortest_Å": 2.52, "mean_Å": 2.68}}, "charge_e": null, "moment_μB": 0.0}, "host_atoms_displaced_over_1_Å_at_the_start": {}, "rise_in_the_cell's_pressure_on_insertion_GPa": 0.51, "estimated_change_at_a_relaxed_volume_eV": {"solution_energy": 0.0, "barrier": -0.01}, "at_the_top": {"neighbours": {"Si": {"count": 3, "shortest_Å": 2.13, "mean_Å": 2.2}, "Ta": {"count": 3, "shortest_Å": 2.79, "mean_Å": 2.83}}, "charge_e": null, "moment_μB": 0.0, "atoms_near": "Si -0.73 1.23 -1.57; Si 1.32 -1.70 -0.09; Si -1.69 -0.08 1.59; Ta 0.65 0.13 2.71; Ta 0.96 -0.46 -2.58; Si 2.60 0.56 0.97; Ta 1.74 2.18 -0.86; Si -2.36 -2.00 0.39; Si 0.03 -2.32 2.26; Ta -2.53 -0.65 -1.93; Ta -0.50 -2.97 -1.50"}, "moving_most_across_the_top": "the guest", "at_the_end": {"neighbours": {"Si": {"count": 4, "shortest_Å": 2.16, "mean_Å": 2.25}, "Ta": {"count": 3, "shortest_Å": 2.55, "mean_Å": 2.62}}, "charge_e": null, "moment_μB": 0.0}, "jump_Å": 2.68, "neighbours_left_behind": 5, "other_atoms_that_moved_over_1_Å": [], "band": [[0.0, 0.0], [0.5, 0.22], [1.3, 0.63], [1.5, 0.6], [1.9, 0.77], [2.3, 0.57], [2.7, 0.35]], "other_bands'_tops_eV": ["0.77", "0.77", "1.34 (unfinished)", "1.39 (unfinished)", "1.92 (unfinished)"], "moved_with_spin": false, "rise_in_the_cell's_pressure_from_start_to_top_GPa": 0.38}}, {"cell": 1, "solution_energy_eV": {"r²SCAN": 0.13, "PBEsol": 0.0, "RPBE": 0.12}, "barrier_eV": {"r²SCAN": 1.3, "PBEsol": 1.16, "RPBE": 1.16}, "top_over_the_element_eV": {"r²SCAN": 1.42, "PBEsol": 1.16, "RPBE": 1.28}, "end_over_start_eV": {"r²SCAN": 1.01, "RPBE": 0.94}, "log10_of_the_hop's_rate_per_s": {"100 °C": {"r²SCAN": -4.6, "PBEsol": -2.8, "RPBE": -2.8, "spread": 1.8}, "400 °C": {"r²SCAN": 3.4, "PBEsol": 4.4, "RPBE": 4.5, "spread": 1.1}}, "in_r²SCAN": {"start's_distance_from_the_void_Å": 1.4, "at_the_start": {"neighbours": {"N": {"count": 1, "shortest_Å": 1.67, "mean_Å": 1.67}, "Si": {"count": 2, "shortest_Å": 2.31, "mean_Å": 2.36}, "Ta": {"count": 6, "shortest_Å": 2.41, "mean_Å": 2.62}}, "charge_e": null, "moment_μB": 0.0}, "host_atoms_displaced_over_1_Å_at_the_start": {}, "rise_in_the_cell's_pressure_on_insertion_GPa": 0.61, "estimated_change_at_a_relaxed_volume_eV": {"solution_energy": -0.01, "barrier": 0.0}, "at_the_top": {"neighbours": {"N": {"count": 2, "shortest_Å": 1.61, "mean_Å": 1.79}, "Si": {"count": 1, "shortest_Å": 2.07, "mean_Å": 2.07}, "Ta": {"count": 5, "shortest_Å": 2.31, "mean_Å": 2.61}}, "charge_e": null, "moment_μB": 0.0, "atoms_near": "N 0.17 1.60 -0.07; N -0.64 -0.43 -1.80; Si -1.11 -0.74 1.59; Ta 1.41 0.41 -1.79; Ta -2.11 1.26 0.15; Ta 0.20 -2.39 -0.80; Ta 0.22 1.97 2.04; Ta 1.58 -1.53 1.88; Si 2.94 -1.11 -0.37; Ta 2.13 2.69 -0.40"}, "moving_most_across_the_top": "the guest", "at_the_end": {"neighbours": {"N": {"count": 1, "shortest_Å": 1.62, "mean_Å": 1.62}, "Si": {"count": 3, "shortest_Å": 2.17, "mean_Å": 2.31}, "Ta": {"count": 4, "shortest_Å": 2.35, "mean_Å": 2.58}}, "charge_e": null, "moment_μB": 0.0}, "jump_Å": 2.8, "neighbours_left_behind": 6, "other_atoms_that_moved_over_1_Å": ["Ta 1.0"], "band": [[0.0, 0.0], [0.4, 0.67], [1.0, 1.24], [1.6, 0.96], [1.9, 0.16], [2.3, 0.88], [2.8, 0.81], [2.8, 0.98]], "band's_warnings": ["neb_end_point"], "other_bands'_tops_eV": ["1.24", "2.56", "1.45 (unfinished)", "1.45 (unfinished)", "1.72 (unfinished)"], "moved_with_spin": false, "rise_in_the_cell's_pressure_from_start_to_top_GPa": 0.04}}, {"cell": 2, "solution_energy_eV": {"PBEsol": -0.24, "RPBE": -0.01}, "barrier_eV": {"PBEsol": 1.0, "RPBE": 1.03}, "top_over_the_element_eV": {"PBEsol": 0.77, "RPBE": 1.02}, "end_over_start_eV": {"PBEsol": 0.19, "RPBE": 0.01}, "log10_of_the_hop's_rate_per_s": {"100 °C": {"r²SCAN": -3.6, "PBEsol": -0.7, "RPBE": -1.0, "spread": 2.9}, "400 °C": {"r²SCAN": 4.0, "PBEsol": 5.6, "RPBE": 5.5, "spread": 1.6}}, "host_settled_by_eV": {"r²SCAN": 0.08}, "in_r²SCAN": {"start's_distance_from_the_void_Å": 1.2, "at_the_start": {"neighbours": {"N": {"count": 2, "shortest_Å": 1.64, "mean_Å": 1.65}, "Si": {"count": 1, "shortest_Å": 2.44, "mean_Å": 2.44}, "Ta": {"count": 5, "shortest_Å": 2.41, "mean_Å": 2.63}}, "charge_e": null, "moment_μB": 0.0, "atoms_near": "N -0.32 -1.58 -0.31; N 1.61 0.18 -0.41; Ta 1.05 2.11 0.48; Si -0.53 -1.89 1.46; Ta 1.13 -1.32 -1.83; Ta -0.92 0.68 2.32; Ta 2.04 -0.59 1.66; Si -0.44 2.23 -1.66; Ta -2.11 -1.52 -1.34; N -0.77 2.56 1.41; N -0.68 -1.21 -2.92; N 2.28 1.39 2.09; N -3.04 0.40 -1.61"}, "host_atoms_displaced_over_1_Å_at_the_start": {}, "rise_in_the_cell's_pressure_on_insertion_GPa": 0.3, "estimated_change_at_a_relaxed_volume_eV": {"solution_energy": -0.01, "barrier": 0.0}, "at_the_top": {"neighbours": {"Si": {"count": 1, "shortest_Å": 2.24, "mean_Å": 2.24}, "Ta": {"count": 4, "shortest_Å": 2.47, "mean_Å": 2.6}}, "charge_e": null, "moment_μB": 0.0, "atoms_near": "N 0.22 1.59 1.41; Si 0.63 1.44 -1.60; Ta 0.10 -0.22 2.46; Ta 2.12 1.23 0.50; N -1.98 -0.53 -1.54; Ta -0.79 -2.35 -1.04; N 1.06 -2.48 0.03; Ta -2.64 -0.61 0.35; Si -0.84 2.62 0.39; N -2.27 1.57 0.40; N 2.73 -0.55 -0.43; N -1.93 -0.38 2.36; Si 0.45 -2.88 1.62; Ta -2.15 1.86 -1.81; Ta -0.85 -0.42 -3.24; N 0.41 -2.06 -2.74; Ta 2.77 -1.50 1.43; Ta 2.22 -2.12 -1.62; N -2.34 -2.56 0.60"}, "moving_most_across_the_top": "the guest", "at_the_end": {"neighbours": {"N": {"count": 2, "shortest_Å": 1.6, "mean_Å": 1.63}, "Si": {"count": 2, "shortest_Å": 2.23, "mean_Å": 2.35}, "Ta": {"count": 4, "shortest_Å": 2.62, "mean_Å": 2.76}}, "charge_e": null, "moment_μB": 0.0}, "jump_Å": 2.58, "neighbours_left_behind": 6, "other_atoms_that_moved_over_1_Å": ["Si 1.2"], "band": [[0.0, 0.0], [0.2, 0.06], [0.4, 0.31], [0.9, 0.87], [1.4, 1.18], [1.8, 1.04], [2.2, 0.75], [2.4, 0.25], [2.6, 0.09]], "other_bands'_tops_eV": ["1.18", "1.24", "1.24", "1.36", "1.47"], "moved_with_spin": false, "rise_in_the_cell's_pressure_from_start_to_top_GPa": 0.07}}, {"cell": 2, "solution_energy_eV": {"r²SCAN": 0.59, "PBEsol": 0.44, "RPBE": 0.72}, "barrier_eV": {"r²SCAN": 0.92, "PBEsol": 0.75, "RPBE": 0.76}, "top_over_the_element_eV": {"r²SCAN": 1.51, "PBEsol": 1.19, "RPBE": 1.48}, "end_over_start_eV": {"r²SCAN": 0.65, "PBEsol": 0.52, "RPBE": 0.55}, "log10_of_the_hop's_rate_per_s": {"100 °C": {"r²SCAN": 0.5, "PBEsol": 2.7, "RPBE": 2.6, "spread": 2.2}, "400 °C": {"r²SCAN": 6.3, "PBEsol": 7.5, "RPBE": 7.4, "spread": 1.2}}, "in_r²SCAN": {"start's_distance_from_the_void_Å": 0.6, "at_the_start": {"neighbours": {"N": {"count": 1, "shortest_Å": 1.65, "mean_Å": 1.65}, "Si": {"count": 2, "shortest_Å": 2.2, "mean_Å": 2.24}, "Ta": {"count": 8, "shortest_Å": 2.57, "mean_Å": 2.78}}, "charge_e": null, "moment_μB": 0.0, "atoms_near": "N -0.19 1.13 1.19; Si -1.88 -1.06 -0.45; Si -0.67 0.60 -2.09; Ta 1.97 0.62 -1.53; Ta -1.04 -0.45 2.34; Ta -2.12 1.62 0.07; Ta 0.32 -1.77 -1.98; N 2.54 0.88 0.43; Ta 0.01 -2.70 0.77; Ta 1.11 2.65 0.37; N 0.98 -1.53 2.33; Ta 2.53 -1.32 0.80; Ta 1.69 0.90 2.40; N 2.42 -1.38 -1.40"}, "host_atoms_displaced_over_1_Å_at_the_start": {"Ta": 2}, "rise_in_the_cell's_pressure_on_insertion_GPa": -0.76, "estimated_change_at_a_relaxed_volume_eV": {"solution_energy": -0.01, "barrier": 0.0}, "at_the_top": {"neighbours": {"Si": {"count": 2, "shortest_Å": 2.09, "mean_Å": 2.12}, "Ta": {"count": 5, "shortest_Å": 2.49, "mean_Å": 2.6}}, "charge_e": null, "moment_μB": 0.0, "atoms_near": "Si 1.23 1.39 -0.96; Si -0.71 -1.04 1.74; Ta -0.81 -2.27 -0.64; Ta -2.52 0.08 0.03; Ta 2.12 -1.09 -0.87; Ta -0.23 2.30 1.30; Ta -0.05 -0.36 -2.79; N 0.73 -2.21 -2.10; N -2.50 1.58 -1.36; Ta 1.80 -2.02 1.92; N -2.49 1.63 1.54; N 1.50 1.93 2.40; Ta -0.81 2.54 -2.18"}, "moving_most_across_the_top": "the guest", "at_the_end": {"neighbours": {"Si": {"count": 2, "shortest_Å": 2.06, "mean_Å": 2.11}, "Ta": {"count": 6, "shortest_Å": 2.41, "mean_Å": 2.58}}, "charge_e": null, "moment_μB": 0.0}, "jump_Å": 2.72, "neighbours_left_behind": 7, "other_atoms_that_moved_over_1_Å": [], "band": [[0.0, 0.0], [0.1, 0.22], [0.1, 0.24], [0.4, 0.39], [0.9, 0.84], [1.6, 0.81], [2.3, 0.96], [2.6, 0.77], [2.7, 0.7]], "other_bands'_tops_eV": ["0.96", "1.29", "1.25 (unfinished)", "1.51 (unfinished)"], "moved_with_spin": false, "rise_in_the_cell's_pressure_from_start_to_top_GPa": 0.09}}, {"cell": 3, "solution_energy_eV": {"r²SCAN": -0.2, "PBEsol": -0.46, "RPBE": -0.15}, "end_over_start_eV": {"PBEsol": 1.06, "RPBE": 0.73}, "log10_of_the_hop's_rate_per_s": {"100 °C": {"r²SCAN": -2.6, "PBEsol": -4.3, "RPBE": -1.7, "spread": 2.6}, "400 °C": {"r²SCAN": 4.5, "PBEsol": 3.6, "RPBE": 5.1, "spread": 1.5}}, "in_r²SCAN": {"start's_distance_from_the_void_Å": 0.2, "at_the_start": {"neighbours": {"N": {"count": 2, "shortest_Å": 1.71, "mean_Å": 1.71}, "Si": {"count": 2, "shortest_Å": 2.48, "mean_Å": 2.49}, "Ta": {"count": 4, "shortest_Å": 2.43, "mean_Å": 2.57}}, "charge_e": null, "moment_μB": 0.0}, "host_atoms_displaced_over_1_Å_at_the_start": {}, "rise_in_the_cell's_pressure_on_insertion_GPa": 0.16, "estimated_change_at_a_relaxed_volume_eV": {"solution_energy": 0.0, "barrier": -0.01}, "at_the_top": {"neighbours": {"N": {"count": 2, "shortest_Å": 1.68, "mean_Å": 1.9}, "Si": {"count": 1, "shortest_Å": 2.18, "mean_Å": 2.18}, "Ta": {"count": 4, "shortest_Å": 2.33, "mean_Å": 2.48}}, "charge_e": null, "moment_μB": 0.0, "atoms_near": "N -1.55 -0.63 -0.01; N 1.04 -0.97 1.57; Si 1.05 -0.62 -1.81; Ta -1.05 -0.29 2.07; Ta -1.53 0.58 -1.79; Ta 1.87 0.93 1.30; Ta 1.30 1.98 -1.31; Ta -0.44 3.15 1.10; Ta 0.36 -2.93 1.79; Si 2.67 -2.02 -0.93; Ta -2.26 -2.63 0.39; N 1.77 2.97 0.54; N -0.47 -3.51 -0.05; Si -2.70 1.75 1.54"}, "moving_most_across_the_top": "the guest", "at_the_end": {"neighbours": {"N": {"count": 1, "shortest_Å": 1.72, "mean_Å": 1.72}, "Si": {"count": 1, "shortest_Å": 2.42, "mean_Å": 2.42}, "Ta": {"count": 5, "shortest_Å": 2.34, "mean_Å": 2.47}}, "charge_e": null, "moment_μB": 0.0}, "jump_Å": 3.02, "neighbours_left_behind": 5, "other_atoms_that_moved_over_1_Å": [], "band": [[0.0, 0.0], [0.4, 0.16], [1.3, 0.7], [2.0, 0.98], [2.5, 1.2], [2.8, 0.99], [3.0, 0.92]], "other_bands'_tops_eV": ["1.20", "1.05 (to no well)", "1.23 (to no well)", "1.53 (unfinished)", "2.02 (unfinished)"], "moved_with_spin": false, "rise_in_the_cell's_pressure_from_start_to_top_GPa": 0.61}}, {"cell": 3, "solution_energy_eV": {"r²SCAN": 0.89, "PBEsol": 0.78, "RPBE": 0.85}, "barrier_eV": {"r²SCAN": 0.5, "PBEsol": 0.56, "RPBE": 0.45}, "top_over_the_element_eV": {"r²SCAN": 1.39, "PBEsol": 1.34, "RPBE": 1.3}, "end_over_start_eV": {"r²SCAN": -0.2, "RPBE": -0.1}, "log10_of_the_hop's_rate_per_s": {"100 °C": {"r²SCAN": 6.1, "PBEsol": 5.3, "RPBE": 6.8, "spread": 1.5}, "400 °C": {"r²SCAN": 9.4, "PBEsol": 8.9, "RPBE": 9.8, "spread": 0.9}}, "host_settled_by_eV": {"r²SCAN": 0.14}, "in_r²SCAN": {"start's_distance_from_the_void_Å": 0.4, "at_the_start": {"neighbours": {"N": {"count": 2, "shortest_Å": 1.85, "mean_Å": 1.87}, "Si": {"count": 2, "shortest_Å": 2.22, "mean_Å": 2.32}, "Ta": {"count": 5, "shortest_Å": 2.46, "mean_Å": 2.62}}, "charge_e": null, "moment_μB": 0.0}, "host_atoms_displaced_over_1_Å_at_the_start": {"N": 1}, "rise_in_the_cell's_pressure_on_insertion_GPa": 0.72, "estimated_change_at_a_relaxed_volume_eV": {"solution_energy": -0.01, "barrier": -0.02}, "at_the_top": {"neighbours": {"N": {"count": 2, "shortest_Å": 1.71, "mean_Å": 1.9}, "Si": {"count": 1, "shortest_Å": 2.11, "mean_Å": 2.11}, "Ta": {"count": 4, "shortest_Å": 2.3, "mean_Å": 2.52}}, "charge_e": null, "moment_μB": 0.0}, "moving_most_across_the_top": "the guest", "at_the_end": {"neighbours": {"N": {"count": 1, "shortest_Å": 1.53, "mean_Å": 1.53}, "Si": {"count": 1, "shortest_Å": 2.01, "mean_Å": 2.01}, "Ta": {"count": 6, "shortest_Å": 2.43, "mean_Å": 2.58}}, "charge_e": null, "moment_μB": 0.0}, "jump_Å": 2.28, "neighbours_left_behind": 5, "other_atoms_that_moved_over_1_Å": [], "band": [[0.0, 0.0], [0.2, 0.08], [0.4, 0.26], [0.8, 0.5], [1.3, 0.38], [1.6, 0.37], [2.0, -0.12], [2.3, -0.27]], "other_bands'_tops_eV": ["0.50", "0.67", "0.67 (unfinished)", "0.79 (unfinished)", "0.79 (unfinished)", "0.79 (unfinished)"], "moved_with_spin": false, "rise_in_the_cell's_pressure_from_start_to_top_GPa": 0.48}}], "run_times": ["a search for paths on the learned potential PET-MAD-S 1.6 (111 atoms): 1,988 s on 16 vCPUs (Intel Xeon).", "r²SCAN relaxations and elastic bands in our DFT code, for a guest in a void, 14 runs (111 atoms): 52 to 102 s each on one H100.", "searches for saddles and their ends with a learned potential, and not DFT, 7 runs (111 atoms): 67 to 200 s each on one shared H100.", "searches for lower electronic states, and single points in r²SCAN, PBEsol and RPBE, in our DFT code, 8 runs (110 to 111 atoms): 40 to 133 s each on one H100.", "a search for paths on the learned potential PET-MAD-S 1.6 (111 atoms): 951 s on 4 vCPUs (AMD EPYC).", "r²SCAN relaxation of an element's crystal in our DFT code (2 atoms): 7 s on 8 vCPUs (AMD EPYC).", "PBEsol relaxation of an element's crystal in our DFT code (2 atoms): 6 s on 8 vCPUs (AMD EPYC).", "RPBE relaxation of an element's crystal in our DFT code (2 atoms): 6 s on 8 vCPUs (AMD EPYC).", "searches for lower electronic states, and single points in r²SCAN, PBEsol and RPBE, in our DFT code, 3 runs (110 atoms): 40 to 50 s each on one H200."]}